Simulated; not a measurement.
{"formula": "Eu2Rh5B4", "space_group": "Fmmm", "property": "surface energy and work function", "of": {"face": "(0 0 1)", "termination": "half a plane of Rh, with Eu at 1.21 Å beneath it as cut"}, "method": {"name": "r²SCAN on a slab", "program": "dft", "known_error": "In our r²SCAN tests on four faces of Fe and Ni, work functions were 0.25 to 1.0 eV too low, and Fe's mean surface energy matched measurement; other magnets' are untested."}, "notes": ["The slab was started in the crystal's magnetic order, and no other was tried at the face.", "The surface stress is rough: in our test on one face of a metal, it went from 0.8 to 1.9 N/m with the mesh and the thickness.", "The moments are sizes, for each element's outermost atoms, however deep those lie. Each is within a sphere whose radius is about 0.4 of its atom's shortest bond, so a change in that bond at the face changes the value by that alone.", "The cut leaves half of one plane on each side, and a face that ends in a whole plane can have very different values.", "The cut breaks 14.7 Eu–B (3.02 Å), 14.7 Eu–Rh (3.08 Å), 14.7 Rh–B (2.12 Å), 14.7 Rh–Rh (2.75 to 2.81 Å) and 7.3 Eu–Eu (3.66 Å) bonds per nm², for the two new faces together.", "The slab is bare and stoichiometric. A learned potential (PET-OMat) chose its cut and starting positions, from which r²SCAN relaxed it. A reconstruction may have been missed, and no other thickness was tried.", "The remaining notes are on the crystal's structure and ground state.", "r²SCAN puts Eu's filled 4f levels too high, which narrows the gap of a compound of divalent Eu or closes it, and its volume can be 5% too small. It also binds trivalent Eu too weakly, by about 0.6 eV for each Eu atom beyond its usual error, in our test against measurement.", "r²SCAN can choose the wrong magnetic order in a metal."], "values": {"surface_energy_J_per_m2": 2.22, "work_function_eV": 3.25, "tensile_surface_stress_averaged_over_directions_N_per_m": 2.4, "outer_atoms_move_out_from_slab_middle_A": {"Rh": -0.16}, "moment_within_spheres_of_topmost_atoms_μB": {"Eu": 6.73}, "their_moment_within_spheres_in_the_crystal_μB": {"Eu": 6.69}}, "structure": {"cell": {"a": 5.496, "b": 9.929, "c": 11.241}, "sites": [["Eu", "8i", 0, 0, 0.3575], ["Rh", "4a", 0, 0, 0], ["Rh", "8e", 0.25, 0.25, 0], ["Rh", "8f", 0.25, 0.25, 0.25], ["B", "16m", 0, 0.1618, 0.1296]], "relaxed_in": "r²SCAN", "starting_structure": "a measured one from the Crystallography Open Database", "slab": {"atoms": 22, "thickness_A": 11.2, "surface_cell": {"a": 5.5, "b": 5.67, "gamma": 61.0}}}, "ground_state": {"method": "r²SCAN", "program": "dft", "energy_above_hull_meV_per_atom": 0, "magnetic_order": "ferromagnetic"}, "notes_on_the_results": {"notes": ["Another cut of this face gives 2.29 J/m², as the mean of its two sides."]}, "run_times": {"this_property": ["The learned potential PET-OMat, first guess at the structure, which DFT may not use (11 atoms): 6 s on 4 vCPUs (Intel Xeon).", "The learned potential PET-OMat, screening and relaxations of candidate slabs, 3 runs (at most 96 atoms): from 40 s (1 face) to 2.7 min (13 faces) on 16 vCPUs, summing to 5.3 min.", "r²SCAN relaxation in a fixed cell, 6 runs (spin-polarised, cell with vacuum, 5 steps): from 46 s (22 atoms, 49 k-points) to 5.4 min (66 atoms, 24 k-points) on 16 vCPUs (AMD EPYC), summing to 17 min.", "r²SCAN single point, 11 runs (spin-polarised): from 43 s (11 atoms, 1,200 k-points) to 5.8 min (66 atoms, 45 k-points, cell with vacuum) on 16 vCPUs (AMD EPYC), summing to 26 min.", "Together these used 13 vCPU-hours.", "These runs were for 6 cuts of its faces together."]}}